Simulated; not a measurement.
{"formula": "Mg2Mo3O8", "space_group": "P6_3mc", "property": "point defect", "of": {"defect": "Li on Mg's site", "site": ["Mg", "2b", "1/3", "2/3", 0]}, "method": {"name": "r²SCAN supercell at one k-point, searched from several starting structures in PBEsol, corrected for its size, and set against HSE06's band edges", "program": "VASP 6.6.1, with our DFT code for the band edges and the permittivity, and pydefect 0.10.1 for the correction", "known_error": "Twenty-four acceptors' levels were 0.26 eV from measured ones on average, and mostly too deep, and localised holes were up to 0.8 eV too deep; formation energies were 0.5 eV off for Schottky and Frenkel pairs, nearly all in halides, and a like calculation of neutral oxygen vacancies was 0.8 eV off."}, "notes": ["Only the nearest neighbours are listed, so longer bonds may be left out. In such a compound of Mo, HSE06's gap may be too wide as well as too narrow, and the levels' depths err with it. The edges' error also passes into the formation energies of charged states, and of those with a shallow or localised carrier.", "The remaining notes are on the crystal's structure and ground state.", "The gap in r²SCAN is typically 20 to 30% too narrow, by our tests."], "caution": "Some of these results are doubtful; see the notes after them.", "values": {"host_band_gap_eV": 2.98, "stable_charges": [0, -1], "further_charges_may_be_stable": true, "transition_levels": [{"charges": "0/-1", "above_valence_band_eV": 1.06, "below_conduction_band_eV": 1.92, "kind": "hole localised at the defect"}], "formation_energy_with_fermi_level_at_valence_band_top_eV": {"0": 0.91, "-1": 1.97}, "formation_energy_with_fermi_level_in_mid_gap_eV": 0.48, "growth_for_these_energies": {"favours_the_defect": "most", "chemical_potentials_from_elements_at_0_K_eV": {"Li": -2.14, "Mg": -3.5}, "in_equilibrium_with": ["solid MoO₂ from the Materials Project", "solid Li₂MoO₄ from the Materials Project"]}, "unpaired_electrons": {"0": 1, "-1": 0}, "capture_of_a_carrier": {"charge_before": 0, "captures": "electron", "zero_phonon_line_eV": 1.92, "relaxation_energy_eV": 0.69, "mean_phonon_energy_meV": 66, "huang_rhys_factor": 10.5, "classical_barrier_to_nonradiative_capture_eV": 0.55, "emission_peak_if_radiative_eV": 1.23, "emission_width_at_300_K_eV": 0.54}}, "structure": {"cell": {"a": 5.754, "c": 9.923}, "sites": [["Mg", "2b", "1/3", "2/3", 0], ["Mg", "2b", "1/3", "2/3", 0.4355], ["Mo", "6c", 0.1455, 0.8545, 0.6968], ["O", "2a", 0, 0, 0.0543], ["O", "2b", "1/3", "2/3", 0.8024], ["O", "6c", 0.1674, 0.8326, 0.3138], ["O", "6c", 0.4875, 0.5125, 0.5806]], "relaxed_in": "r²SCAN", "starting_structure": "a measured one from the Crystallography Open Database"}, "ground_state": {"method": "r²SCAN", "program": "our DFT code", "energy_above_hull_meV_per_atom": 0, "magnetic_order": "none"}, "notes_on_the_results": {"notes": ["Charges from +1 to −1 were calculated, in a supercell of 78 atoms whose images lie 9.9 Å apart. There, at one mean-value k-point, away from Γ, VASP relaxed seven defect structures with PBEsol, and then, with r²SCAN, the best at each charge that the defect held. A relaxation stops, often at its first step in the second functional, once it is predicted to gain under 4 meV more in the first or 8 meV in the second, and that gain is counted. One that runs out of steps may have up to 50 meV left. The size correction (after Kumagai and Oba) uses a static permittivity of 6.8 to 13.8 by axis. Of two sites it is on the one that is lowest at a charge of −1, by 0.25 eV in PBEsol. Its other charges were started only there, and on another site its levels may differ.", "Aligned by the mean electrostatic potential, HSE06's valence-band top lies 0.58 eV below r²SCAN's, and its conduction-band bottom 0.41 eV above r²SCAN's, whose gap is 1.99 eV with the supercell's settings. Unless it is said below, a deep level stays put while those edges move, so its depth changes by that edge's shift.", "At the level (0/−1) the hole is localised on and around one Mo (one with 6 O neighbours). Its energy is taken from the orbital that it empties, in the distorted cell with that orbital filled, since r²SCAN would spread it out, and moves with the valence-band top from r²SCAN to HSE06. It isn't known whether the defect can turn positive, since no starting structure put a second hole into the first one's distortion.", "At a charge of −1, it has 4 O at 1.95 to 1.99 Å, where Mg had 4 O at 1.96 Å. At a charge of 0 the defect has the localised hole. 33% of its orbital is on one Mo, with 43% in all on two more Mo nearby. The first Mo's 6 bonds to O, of 1.95 to 2.15 Å, shorten by between 0.01 and 0.07 Å.", "At a charge of 0 the defect can capture an electron from the conduction-band bottom, which frees 1.92 eV. The atoms then move, by 1.4 amu^½ Å in mass-weighted distance, and give 0.69 eV to phonons, so the emission peaks at 1.23 eV. Of that relaxation, 0.20 eV is the correction for the cell's size, mostly for the ions' polarisation beyond it. The motion and its forces are only those within the cell. By the forces that set off that motion, the phonons' mean energy is 66 meV, and so the Huang–Rhys factor is 10. That makes the band 0.50 eV wide at half its height in the cold, and 0.54 eV at 300 K. The two states' parabolas cross 0.55 eV up, which is the classical barrier to capture without light. Any error in HSE06's gap passes into these energies. Stiff modes rule the phonons' mean energy, so the Huang–Rhys factor is a lower bound. The electron is taken from its band's edge, though by this method it first traps itself in this crystal, by 0.42 eV, which would lower the zero-phonon line by as much. In our tests in GaN, this method's emission peaks were 0.15 to 0.9 eV too low.", "By this method a hole also traps itself in the perfect crystal, by 0.61 eV, so no more than the rest of its depth binds it to the defect.", "O₂ is taken as no richer than at 1000 K and 1 bar, and all else is at 0 K. With the Fermi level less than 1.01 eV below the conduction-band bottom its energy is below zero, so it would form until it had pushed the Fermi level back."]}, "run_times": {"this_property": ["Our DFT code, r²SCAN single point (26 atoms, 48 k-points): 14 s on 4 vCPUs (Intel Xeon).", "Our DFT code, HSE06 single point with band energies (26 atoms, 48 k-points, bands at 1 k-point): 59 s on 16 vCPUs (AMD EPYC).", "Our DFT code, r²SCAN single point with band energies (26 atoms, 75 k-points, bands at 4 k-points): 21 s on 4 vCPUs (Intel Xeon).", "Our DFT code, r²SCAN DFPT Γ-point phonons, permittivity and Born charges with their ground state (26 atoms, 75 k-points, further k-points of its own for the field's response): 3.0 min on 16 vCPUs (Intel Xeon).", "pydefect, finite-size charge corrections, 10 runs: 2 to 3 s each on 4 vCPUs (AMD EPYC), summing to 28 s.", "Its runs, timed or not, include those on the perfect crystal, and any on an element, but not those behind its hull of competing phases."]}}